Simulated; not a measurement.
{"formula": "MgV2O5", "space_group": "Cmcm", "property": "band gap", "method": {"name": "HSE06, without phonons or spin–orbit coupling", "program": "dft", "known_error": "In our tests on seven magnetic oxides of Ti or V, HSE06's gap was 0.9 to 2.2 eV wider than the measured one."}, "notes": ["Whether the gap is direct is judged in the zone of the magnetic cell, which is twice as large as the crystal's primitive cell and folds its bands.", "Excitations within a partly filled d shell can absorb light far below this gap.", "The remaining notes are on the crystal's structure and ground state.", "r²SCAN+U can choose the wrong magnetic order, or give one to a crystal that really has none.", "A U can give moments to a compound with one d electron that really has none, as it does the metal SrVO₃, and VO₂, whose ions really pair."], "structure": {"cell": {"a": 3.672, "b": 9.989, "c": 11.024}, "sites": [["Mg", "4c", 0, 0.1111, 0.25], ["V", "8f", 0, 0.1999, 0.5972], ["O", "4c", 0, 0.6981, 0.25], ["O", "8f", 0, 0.041, 0.6274], ["O", "8f", 0, 0.2361, 0.0779]], "relaxed_in": "r²SCAN+U (U = 1 eV on V)", "starting_structure": "a calculated one from the Materials Project"}, "values": {"band_gap_eV": 3.83, "gap_type": "indirect", "least_direct_gap_eV": 3.87, "sizes_of_the_largest_moments_within_atomic_spheres_μB": {"V": 0.7}}, "ground_state": {"method": "r²SCAN+U", "program": "dft", "energy_above_hull_meV_per_atom": 20, "band_gap_eV": 2.25, "magnetic_order": "antiferromagnetic"}, "run_times": {"this_property": ["HSE06 single point with band energies (32 atoms, 24 k-points, bands at 3 k-points, spin-polarised): 4.4 min on 16 vCPUs (AMD EPYC)."]}}